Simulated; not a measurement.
{"formula": "Sr2AgAuP2", "space_group": "P-6m2", "property": "orbital make-up of the electronic states", "method": {"name": "r²SCAN, with Löwdin's projections of the states", "program": "our DFT code", "known_error": "In our tests on 61 crystals, our DFT code and VASP agreed within 0.05 eV on a centre and 1 point on a share nine times in ten, but another choice of orbitals often changes a share by 10 to 60% of itself, and typically moves a centre by 0.1 eV, or by 0.3 for an early metal's d and 0.7 for a metal's p."}, "notes": ["Our DFT code projects the states on free atoms' orbitals, made orthogonal by Löwdin's method, and our own script averages over energy, so counts and shares are approximate.", "A shell's centre is the mean energy of the middle 80% of its filled states, over all its element's atoms, and its marks are the means around their 10% and 90% points. Its count includes its share of the bonds, so a formally empty shell has one too.", "Energies are from the Fermi level, and states are counted down to −12 eV, or −17 for P 3p. A shell may have gaps between its marks, so its centre is a mean and needn't be a level. Weight in a distant band can pull a mark far out, and the centre too.", "Densities of states are of both spins, and are converged to about 5%, except beside narrow peaks and in dips. Those at the Fermi level are averaged over about 0.1 eV, so beside a steep edge they take in its tail.", "The rest of the states lies in shells that aren't named, such as most elements' outer s, or in no orbital, as between the atoms. Most metals' empty p shells aren't projected on, so their neighbours' counts and shares take in part of that weight.", "The empty d shell of Sr is projected on for the shares, and not for the counts.", "The d shell of Sr is wide enough to take in part of the neighbours' states, so its weight at the Fermi level can be too high.", "These states are calculated without spin–orbit coupling, which would split Au 5d."], "values": {"filled_shells": {"Ag 4d": {"electrons_per_atom": 9.8, "centre_eV": -5.73, "lower_mark_eV": -6.3, "upper_mark_eV": -4.4}, "Au 5d": {"electrons_per_atom": 9.7, "centre_eV": -5.53, "lower_mark_eV": -6.6, "upper_mark_eV": -3.9}, "P 3p": {"electrons_per_atom": 4.6, "centre_eV": -3.24, "lower_mark_eV": -6.4, "upper_mark_eV": -1.6}}, "states_at_the_fermi_level_per_eV_per_atom": 0.011, "mean_states_per_eV_per_atom_in_ranges_from_the_fermi_level": {"−1.5 to 0 eV": 0.11, "−0.3 to 0 eV": 0.021, "0 to 0.3 eV": 0.008, "0 to 1.5 eV": 0.38}, "shares_at_the_fermi_level_percent": {"P 3p": 61, "Au 5d": 12, "Sr 4d": 9, "Ag 4d": 6, "the rest": 13}, "states_at_the_fermi_level_per_eV_per_atom_of_its_element": {"Sr 4d": 0.003, "Ag 4d": 0.004, "Au 5d": 0.008, "P 3p": 0.021}}, "structure": {"cell": {"a": 4.373, "c": 8.411}, "sites": [["Sr", "2g", 0, 0, 0.2501], ["Ag", "1c", "1/3", "2/3", 0], ["Au", "1f", "2/3", "1/3", 0.5], ["P", "1d", "1/3", "2/3", 0.5], ["P", "1e", "2/3", "1/3", 0]], "relaxed_in": "r²SCAN", "starting_structure": "a calculated one from the Open Quantum Materials Database"}, "ground_state": {"method": "r²SCAN", "program": "our DFT code", "energy_above_hull_meV_per_atom": 2, "magnetic_order": "none"}, "notes_on_the_results": {"notes": ["Within 1.5 eV of the Fermi level the density of states, per eV and atom and averaged over about 0.1 eV, is highest (0.72) at +0.85 eV. It stays above half of that from +0.53 to +1.33 eV. Within 1.5 eV of the Fermi level it is lowest (0.006) at +0.10 eV."]}, "run_times": {"this_property": ["Our DFT code, r²SCAN single point with density of states, 2 runs (6 atoms, 405 k-points, 2,312-point k-mesh for the density of states): 38 to 39 s each on 4 vCPUs (AMD EPYC).", "Of these, the runs added for the analysis of the shells (methods run: r²SCAN) used 2.5 vCPU-minutes.", "Of these, the runs added for the analysis of the Fermi level (methods run: r²SCAN) used 2.6 vCPU-minutes.", "A calculation may also rest on runs that weren't added for it."]}}